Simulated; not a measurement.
{"formula": "C12H22Cl2MgN10O6", "space_group": "P-1", "property": "electric field gradients and quadrupole couplings", "method": {"name": "r²SCAN+rVV10", "program": "dft", "known_error": "In our tests on 74 crystals, 83 quadrupole couplings of various elements lay typically 10% from the measured ones, and within 25% four times in five, though small ones can be far off."}, "notes": ["The gradients are for atoms at rest. Vzz is the tensor's principal value of largest size. A coupling is the size of eQVzz/h, for the isotope's tabulated quadrupole moment Q (Stone, IAEA, INDC(NDS)-0833, 2021). A site's number counts its element's sites in the structure's order.", "Our tests had no ²H, and no ¹⁴N in a molecule. Where water or a CH₃, NH₃ or NH₄ group turns, a measured coupling is an average, and can be far smaller.", "The remaining notes are on the crystal's structure and ground state.", "In a crystal of molecules, the gap in r²SCAN+rVV10 was typically 35 to 45% narrower than by G₀W₀ in our tests."], "caution": "Some of these results are doubtful; see the notes after them.", "structure": {"cell": {"a": 7.041, "b": 8.486, "c": 9.365, "alpha": 92.97, "beta": 90.9, "gamma": 110.11}, "sites": [["Mg", "1a", 0, 0, 0], ["C", "2i", 0.188, 0.47, 0.3179], ["C", "2i", 0.2314, 0.5002, 0.4631], ["C", "2i", 0.3392, 0.0893, 0.5339], ["C", "2i", 0.3869, 0.6442, 0.5131], ["C", "2i", 0.4523, 0.72, 0.2718], ["C", "2i", 0.5, 0.2429, 0.5831], ["O", "2i", 0.0626, 0.1883, 0.8596], ["O", "2i", 0.2126, 0.9208, 0.9004], ["O", "2i", 0.2313, 0.1661, 0.1363], ["N", "2i", 0.108, 0.8498, 0.533], ["N", "2i", 0.1261, 0.8987, 0.4019], ["N", "2i", 0.2411, 0.967, 0.6182], ["N", "2i", 0.2708, 0.049, 0.3984], ["N", "2i", 0.3, 0.5802, 0.228], ["H", "2i", 0.004, 0.1722, 0.7606], ["H", "2i", 0.0691, 0.3609, 0.2707], ["H", "2i", 0.1306, 0.3087, 0.8802], ["H", "2i", 0.1416, 0.4105, 0.5347], ["H", "2i", 0.2288, 0.9362, 0.796], ["H", "2i", 0.2335, 0.8153, 0.9164], ["H", "2i", 0.258, 0.1318, 0.232], ["H", "2i", 0.2737, 0.5581, 0.1176], ["H", "2i", 0.3642, 0.2276, 0.1017], ["H", "2i", 0.4191, 0.6698, 0.6273], ["H", "2i", 0.468, 0.2011, 0.811], ["Cl", "2i", 0.2992, 0.5796, 0.8988]], "relaxed_in": "r²SCAN+rVV10", "starting_structure": "a measured one from the Crystallography Open Database"}, "values": {"sites": {"Mg": {"Vzz_1e21_V_per_m2": 0.71, "asymmetry": 0.77, "isotope": "25Mg", "quadrupole_coupling_size_MHz": 3.43, "highest_NQR_line_MHz": 0.943}, "C1": {"Vzz_1e21_V_per_m2": -3.63, "asymmetry": 0.74}, "C2": {"Vzz_1e21_V_per_m2": 3.27, "asymmetry": 0.22}, "C3": {"Vzz_1e21_V_per_m2": -1.13, "asymmetry": 0.86}, "C4": {"Vzz_1e21_V_per_m2": 4.28, "asymmetry": 0.15}, "C5": {"Vzz_1e21_V_per_m2": -3.16, "asymmetry": 0.83}, "C6": {"Vzz_1e21_V_per_m2": 2.44, "asymmetry": 0.35}, "O1": {"Vzz_1e21_V_per_m2": -13.7, "asymmetry": 0.75, "isotope": "17O", "quadrupole_coupling_size_MHz": 8.5, "highest_NQR_line_MHz": 2.34}, "O2": {"Vzz_1e21_V_per_m2": -12.9, "asymmetry": 0.81, "isotope": "17O", "quadrupole_coupling_size_MHz": 8.01, "highest_NQR_line_MHz": 2.18}, "O3": {"Vzz_1e21_V_per_m2": -14.1, "asymmetry": 0.76, "isotope": "17O", "quadrupole_coupling_size_MHz": 8.71, "highest_NQR_line_MHz": 2.4}, "N1": {"Vzz_1e21_V_per_m2": -9.24, "asymmetry": 0.44, "isotope": "14N", "quadrupole_coupling_size_MHz": 4.57, "highest_NQR_line_MHz": 3.93}, "N2": {"Vzz_1e21_V_per_m2": -7.99, "asymmetry": 0.67, "isotope": "14N", "quadrupole_coupling_size_MHz": 3.95, "highest_NQR_line_MHz": 3.62}, "N3": {"Vzz_1e21_V_per_m2": -7.62, "asymmetry": 0.5, "isotope": "14N", "quadrupole_coupling_size_MHz": 3.77, "highest_NQR_line_MHz": 3.3}, "N4": {"Vzz_1e21_V_per_m2": -7.61, "asymmetry": 0.52, "isotope": "14N", "quadrupole_coupling_size_MHz": 3.76, "highest_NQR_line_MHz": 3.31}, "N5": {"Vzz_1e21_V_per_m2": 1.87, "asymmetry": 0.39, "isotope": "14N", "quadrupole_coupling_size_MHz": 0.924, "highest_NQR_line_MHz": 0.783}, "H1": {"Vzz_1e21_V_per_m2": 2.89, "asymmetry": 0.18, "isotope": "2H", "quadrupole_coupling_size_MHz": 0.2, "highest_NQR_line_MHz": 0.159}, "H2": {"Vzz_1e21_V_per_m2": 2.81, "asymmetry": 0.07, "isotope": "2H", "quadrupole_coupling_size_MHz": 0.194, "highest_NQR_line_MHz": 0.149}, "H3": {"Vzz_1e21_V_per_m2": 3.71, "asymmetry": 0.13, "isotope": "2H", "quadrupole_coupling_size_MHz": 0.257, "highest_NQR_line_MHz": 0.201}, "H4": {"Vzz_1e21_V_per_m2": 2.87, "asymmetry": 0.02, "isotope": "2H", "quadrupole_coupling_size_MHz": 0.199, "highest_NQR_line_MHz": 0.15}, "H5": {"Vzz_1e21_V_per_m2": 2.76, "asymmetry": 0.15, "isotope": "2H", "quadrupole_coupling_size_MHz": 0.191, "highest_NQR_line_MHz": 0.15}, "H6": {"Vzz_1e21_V_per_m2": 3.79, "asymmetry": 0.11, "isotope": "2H", "quadrupole_coupling_size_MHz": 0.262, "highest_NQR_line_MHz": 0.204}, "H7": {"Vzz_1e21_V_per_m2": 2.93, "asymmetry": 0.17, "isotope": "2H", "quadrupole_coupling_size_MHz": 0.202, "highest_NQR_line_MHz": 0.16}, "H8": {"Vzz_1e21_V_per_m2": 2.43, "asymmetry": 0.16, "isotope": "2H", "quadrupole_coupling_size_MHz": 0.168, "highest_NQR_line_MHz": 0.133}, "H9": {"Vzz_1e21_V_per_m2": 3.92, "asymmetry": 0.12, "isotope": "2H", "quadrupole_coupling_size_MHz": 0.271, "highest_NQR_line_MHz": 0.211}, "H10": {"Vzz_1e21_V_per_m2": 2.73, "asymmetry": 0.03, "isotope": "2H", "quadrupole_coupling_size_MHz": 0.189, "highest_NQR_line_MHz": 0.143}, "H11": {"Vzz_1e21_V_per_m2": 2.73, "asymmetry": 0.09, "isotope": "2H", "quadrupole_coupling_size_MHz": 0.189, "highest_NQR_line_MHz": 0.146}, "Cl": {"Vzz_1e21_V_per_m2": -2.48, "asymmetry": 0.48, "Vzz_axis": "at 83° to the line to its nearest atom, an H", "isotope": "35Cl", "quadrupole_coupling_size_MHz": 4.9, "highest_NQR_line_MHz": 2.54}}}, "ground_state": {"method": "r²SCAN+rVV10", "program": "dft", "energy_above_hull_meV_per_atom": 200, "magnetic_order": "none"}, "notes_on_the_results": {"notes": ["By Löwdin's projections, Cl's p orbital along the axis of Vzz holds 1.93 electrons, and the two across it 1.87 each on average. These counts move charge from anions to cations, so they compare only between sites with like neighbours, and to about 0.03 electron. In our tests an imbalance of under 0.2 electron followed the gradient poorly.", "Where the asymmetry is near 1, Vzz's sign and axis say little.", "The remaining notes are on the crystal's structure and ground state.", "The crystal's relaxation moved far from the starting structure.", "Its volume ends 6% smaller than in the measured structure from which it began. The calculation leaves out thermal and zero-point expansion."]}, "run_times": {"this_property": ["r²SCAN+rVV10 single point with electric field gradients (53 atoms, 80 k-points): 24 s on 16 vCPUs (AMD EPYC).", "r²SCAN+rVV10 single point (53 atoms, 80 k-points): 43 s on 16 vCPUs (Intel Xeon).", "Together these used 18 vCPU-minutes."]}}